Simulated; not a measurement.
{"formula": "AlP", "space_group": "F-43m", "property": "the optical frequencies, with the atoms that move in each", "method": {"name": "lattice dynamics at Γ, starting from the crystal as relaxed in AM05", "program": "VASP 6.6.1", "run_in": "AM05", "as_run": ["VASP calculated the vibrations at Γ from displacements in AM05, for the relaxed crystal."], "in_general": "The harmonic frequencies at the zone centre of the primitive cell are calculated in the ground state's own method and magnetic order, for a metal or an insulator. They leave out the longitudinal shift, anharmonicity and the rest of the zone, so they can't show that a crystal is stable. Against 15 or more crystals' measurements, r²SCAN's and HSE06's highest frequency was typically 2 or 3% off, more if soft. Our DFT code gives the force constants, or VASP the forces on displaced atoms, from which our own scripts take them. The scripts impose the crystal's symmetry and the acoustic sum rule, and find the modes."}, "notes": ["VASP calculated the vibrations at Γ from displacements in AM05, for the relaxed crystal."], "structure": {"cell": {"a": 5.479}, "sites": [["Al", "4a", 0, 0, 0], ["P", "4c", 0.25, 0.25, 0.25]], "relaxed_in": "AM05", "starting_structure": "a measured one from the Crystallography Open Database"}, "values": {"lowest_optical_vibration_at_Γ_in_cm⁻¹": 433, "highest_vibration_at_Γ_without_the_longitudinal_shift_in_cm⁻¹": 433}, "notes_on_the_results": {"notes": ["Optical vibrations at Γ in cm⁻¹: 433 (×3). Its kinetic energy is 53% Al and 47% P. In a polar crystal these are the transverse frequencies.", "Each element's frequency in cm⁻¹, if one of its atoms moved in every primitive cell, all in step, with the other atoms held, as a root mean square over sites and directions: Al 316 and P 295. That leaves out the forces between an atom and its own copies, the nearest 3.9 Å away, so an atom that moved alone could be far faster. The root mean square of all the frequencies at Γ, with the three acoustic ones as zero, is 306 cm⁻¹."]}, "run_times": {"this_calculation": ["VASP, AM05 forces in one displaced cell for Γ phonons, 2 runs (2 atoms, 6×6×6 k-mesh): 10 to 11 s each on 16 vCPUs (AMD EPYC)."]}}